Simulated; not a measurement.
{"formula": "La2Hf2O7", "space_group": "Fd-3m", "property": "relaxed structure and ground state", "method": {"name": "vdW-DF3-opt2", "program": "VASP 6.6.1", "in_general": "The crystal is relaxed with density functional theory in VASP, a plane-wave PAW code, using vdW-DF3-opt2, a nonlocal van der Waals functional, with spin. DFT starts from a learned potential's guess (PET-MAD or PET-OMat) where that lies near the starting structure, and from the starting structure too where the guess goes far. A few collinear magnetic orders are tried wherever a moment survives, and the relaxation keeps the starting symmetry unless such an order lowers it. All this is at 0 K, for perfectly ordered crystals, without zero-point energy, spin–orbit coupling or a Hubbard U. VASP gives the energies, forces and stresses, and our own optimiser moves the atoms and the cell, with the stress corrected for the finite cutoff."}, "values": {"volume_Å3_per_atom": 14.15, "density_g_per_cm3": 7.96, "formation_energy_eV_per_atom": -3.771, "band_gap_eV": 4.22, "least_direct_gap_eV": 4.29, "magnetic_order": "none"}, "structure": {"origin_choice": 2, "cell": {"a": 10.76}, "sites": [["La", "16c", 0, 0, 0], ["Hf", "16d", 0.5, 0.5, 0.5], ["O", "8a", 0.125, 0.125, 0.125], ["O", "48f", 0.419, 0.125, 0.125]], "relaxed_in": "vdW-DF3-opt2", "starting_structure": "a calculated one from the Materials Project", "before_relaxation": {"space_group": "Fd-3m", "origin_choice": 2, "cell": {"a": 10.739}, "sites": [["La", "16c", 0, 0, 0], ["Hf", "16d", 0.5, 0.5, 0.5], ["O", "8a", 0.125, 0.125, 0.125], ["O", "48f", 0.4205, 0.125, 0.125]]}}, "notes_on_the_results": {"notes": ["Relaxed La₂Hf₂O₇: space group Fd-3m, 22 atoms in the primitive cell, 14.15 Å³ per atom, 7.96 g/cm³", "Neighbours: La has 8 O (2 at 2.33 and 6 at 2.63 Å, the nearest two 180° apart). Hf has 6 O at 2.09 Å [HfO₆ octahedron, angles 83 to 97°]. O1 has 4 La at 2.33 Å. O2 has 2 Hf at 2.09 Å (131° apart) and 2 La at 2.63 Å. The shortest La–La distance is 3.80 Å, La–Hf 3.80 Å and Hf–Hf 3.80 Å.", "Formation energy: −3.771 eV per atom, from double hcp La (space group P6_3/mmc), hcp Hf (space group P6_3/mmc) and O₂ molecules.", "Magnetism: no moments survive from a start with parallel spins.", "Band gap (vdW-DF3-opt2): 4.22 eV, indirect, from Γ to a point near k = (0.89, 0, 0). The least direct gap is 4.29 eV, at X. Here k is in the reciprocal axes of the conventional cell."]}, "run_times": {"this_calculation": ["The learned potential PET-MAD, first guess at the structure, which DFT may not use (22 atoms): 8 s on 4 vCPUs (AMD EPYC).", "VASP, vdW-DF3-opt2 single point, 2 runs (22 atoms): 58 s (16 k-points, spin-polarised, light settings) and 1.9 min (4×4×4 k-mesh) on 32 vCPUs (AMD EPYC).", "The learned potential PET-OMat, finite-difference Hessian to precondition DFT's relaxation (22 atoms): 11 s on 4 vCPUs (AMD EPYC).", "VASP, vdW-DF3-opt2 relaxation (22 atoms, 16 k-points, 3 steps): 2.9 min on 32 vCPUs (Intel Xeon).", "VASP, vdW-DF3-opt2 single point with band energies (22 atoms, 3×3×3 k-mesh, bands at 31 k-points): 5.3 min on 32 vCPUs (AMD EPYC).", "Together these used 5.9 vCPU-hours."]}}